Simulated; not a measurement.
{"formula": "Ba5LaSe6", "space_group": "C2/m", "property": "plasma frequency and Fermi velocity", "method": {"name": "r²SCAN+rVV10", "program": "The DFT code and BoltzTraP2 26.3.1", "known_error": "In our tests on 28 metals, its plasma frequencies missed the measured ones by 13% in the median and were mostly too high, most of all in the magnets Fe and FeSn, at 1.7 and 2.6 times the measured."}, "notes": ["BoltzTraP2 interpolated the bands from 159 irreducible k-points. The sums over the Fermi surface are at 300 K, without spin–orbit coupling. The plasma frequency is Drude's, unscreened. All electrons are taken to have one mean free path λ, which isn't calculated. Correlations that make electrons heavier are left out."], "values": {"plasma_frequency_eV": 2.29, "rms_fermi_velocity_1e5_m_per_s": 5.26, "resistivity_times_mean_free_path_1e-16_ohm_m2": 50.8, "lowest_plasma_frequency_eV": 2.13, "highest_plasma_frequency_eV": 2.51, "resistivity_times_mean_free_path_along_best_axis_1e-16_ohm_m2": 42.8, "resistivity_times_mean_free_path_along_worst_axis_1e-16_ohm_m2": 57.4}, "structure": {"cell": {"a": 7.967, "b": 13.777, "c": 7.953, "beta": 109.49}, "sites": [["Ba", "2a", 0, 0, 0], ["Ba", "4g", 0, 0.3299, 0], ["Ba", "4h", 0, 0.1659, 0.5], ["La", "2d", 0, 0.5, 0.5], ["Se", "4i", 0.2649, 0, 0.7416], ["Se", "8j", 0.2379, 0.3418, 0.739]], "relaxed_in": "r²SCAN+rVV10", "starting_structure": "a calculated one from the Alexandria database"}, "ground_state": {"method": "r²SCAN+rVV10", "program": "dft", "energy_above_hull_meV_per_atom": 20, "magnetic_order": "none"}, "notes_on_the_results": {"notes": ["The plasma frequency is 2.51 eV at 14° from [101], 2.21 along b and 2.13 at 14° from [10−1], with a root mean square of 2.29. On their own k-mesh, these sums have 0.25 states per eV and atom at the Fermi level.", "The resistivity times λ is 42.8 × 10⁻¹⁶ Ω m² at 20° from the normal to the bc plane, 54.7 along b and 57.4 at 20° from c, with a harmonic mean of 50.8.", "The remaining notes are on the crystal's structure and ground state.", "The ground state's Fermi level lies about 0.6 eV above a gap of about 2.2 eV, with 1 electron between them for every 12 atoms."]}, "run_times": {"this_property": ["r²SCAN+rVV10 single point with band energies, 3 runs (12 atoms, 5×5×5 k-mesh): from 11 s (bands at 64 k-points) to 35 s (bands at 320 k-points) on 16 vCPUs (AMD EPYC), summing to 65 s.", "BoltzTraP2, band interpolation and Boltzmann transport, 2 runs (12 atoms, 3 bands): 3 s (64 irreducible k-points) and 4 s (159 irreducible k-points) on 4 vCPUs (AMD EPYC).", "Together these used 18 vCPU-minutes."]}}